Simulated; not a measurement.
{"formula": "V4Cr", "space_group": "R-3m", "property": "relaxed structure and formation energy", "method": {"name": "r²SCAN", "program": "dft", "known_error": "On magnetic metals in our tests, it missed measured formation enthalpies by 0.08 eV per atom and volumes by 2% on average. Its competing phases and elements may have used one too. Put on one zero, their energies agreed within 0.13 meV per atom in nine of ten, but about one magnetic run in fifty ended in another state."}, "notes": ["A learned potential took the relaxation's first steps, and DFT finished it. No distortion of lower symmetry was looked for, except any that an order of spins or orbitals brings, so the crystal may be unstable against one.", "The hull is built from a list of measured and predicted phases of these elements, in the same method. Most of those were relaxed by a learned potential and then loosely by DFT, which in a few left the potential's cell as it was.", "In our tests the cohesive energies of 22 transition metals missed by 0.4 eV per atom on average, and a compound carries its elements' errors in proportion.", "The states at the Fermi level are averaged over about 0.1 eV.", "A label such as V1 counts that element's sites, in the structure's order.", "The formation energy is relative to bcc V and antiferromagnetic bcc Cr.", "Our list of phases has no other structure of this formula, so none was compared.", "r²SCAN puts the magnetic metals Cr, Fe and Co too low in energy beside many of their compounds, so one that has been made can seem unstable, most of all where that element is among its competing phases. In our tests, the formation energies of CoSb, Co₂P, Zr₂Co, HfCo₂, FeGe, FeSi and Cr₃Si lay about 0.1 to 0.2 eV per atom above measured ones, but those of Pt's alloys with Cr or Fe (CrPt₃, FePt, FePt₃ and Fe₃Pt) lay about as far below."], "caution": "Some of these results are doubtful; see the notes after them.", "values": {"formation_energy_eV_per_atom": 0.017, "energy_above_hull_meV_per_atom": 17, "cohesive_energy_eV_per_atom": 4.42, "band_gap_eV": 0.0, "states_at_fermi_level_per_eV_per_atom": 1.13, "unenhanced_sommerfeld_coefficient_mJ_per_K2_per_mol_of_atoms": 2.66, "density_g_per_cm3": 6.57, "volume_Å3_per_atom": 12.93, "magnetic_order": "ferrimagnetic", "kind_of_order_is_decided_in_this_method": false, "net_moment_μB_per_formula_unit": 1.42, "dimensions_of_bonding": 3, "is_polar": false, "nearest_neighbours_Å": {"V–Cr": 2.46}, "neighbours": {"V1": "4 Cr (1 at 2.46 and 3 at 3.00 Å) and 10 V (3 at 2.52, 4 at 2.60 and 3 at 2.93 Å)", "V2": "3 Cr at 2.56 Å and 11 V (1 at 2.59, 4 at 2.60 and 6 at 2.93 Å)", "Cr": "14 V (2 at 2.46, 6 at 2.56 and 6 at 3.00 Å)"}, "lowest_mixture_of_other_formulas": [{"formula": "V", "share_of_atoms": 0.8}, {"formula": "Cr", "share_of_atoms": 0.2}], "energy_above_that_mixture_meV_per_atom": 17}, "structure": {"cell": {"a": 4.199, "c": 12.702}, "sites": [["V", "6c", 0, 0, 0.1937], ["V", "6c", 0, 0, 0.398], ["Cr", "3a", 0, 0, 0]], "relaxed_in": "r²SCAN", "before_relaxation": {"source": "a guess, made by putting other elements into another crystal's structure, and relaxing or resizing it with learned potentials", "space_group": "R-3m", "cell": {"a": 4.173, "c": 12.752}, "sites": [["V", "6c", 0, 0, 0.1943], ["V", "6c", 0, 0, 0.3973], ["Cr", "3a", 0, 0, 0]]}}, "notes_on_the_results": {"notes": ["The relaxed crystal is itself among the listed phases, one built by analogy with a form of V₄W.", "The magnetic order is undecided, since the lowest states are too close to rank with confidence. DFT often gives a metal weak moments that the real one lacks, so this one's may not be real."]}, "run_times": {"relaxation_and_ground_state": ["The learned potential PET-OMat, first guess at the structure, which DFT may not use (5 atoms): 9 s on 4 vCPUs (AMD EPYC).", "r²SCAN single point, 13 runs (spin-polarised): from 25 s to 2.6 min (both of those: 5 atoms, 675 k-points, light settings) on 4 vCPUs (AMD EPYC), summing to 13 min.", "r²SCAN single point, 2 runs (10 atoms, 400 k-points, spin-polarised, light settings): 22 to 49 s each on 16 vCPUs (AMD EPYC).", "r²SCAN relaxation, 6 runs: from 8 s (5 atoms, 1,600 k-points, 6 steps) to 48 s (10 atoms, 300 k-points, spin-polarised, 12 steps) on 16 vCPUs (AMD EPYC), summing to 2.3 min.", "r²SCAN relaxation (5 atoms, 675 k-points, 7 steps): 9 s on 4 vCPUs (AMD EPYC).", "r²SCAN single point, 14 runs: from 6 s (5 atoms, 675 k-points, spin-polarised, light settings) to 26 s (10 atoms, 400 k-points, spin-polarised, light settings) on 4 vCPUs (AMD EPYC), summing to 3.3 min.", "r²SCAN single point, 6 runs (10 atoms, spin-polarised, light settings): from 6 s (400 k-points) to 13 s (350 k-points) on 16 vCPUs (AMD EPYC), summing to 63 s.", "r²SCAN single point with band energies (5 atoms, 1,600 k-points, bands at 366 k-points, spin-polarised): 13 s on 16 vCPUs (AMD EPYC).", "Together these used 2.4 vCPU-hours."]}}